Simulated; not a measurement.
{"formula": "C14H8ClCuN4", "space_group": "P2/c", "property": "relaxed structure and formation energy", "method": {"name": "r²SCAN+rVV10", "program": "dft", "known_error": "On molecular and organic crystals with hydrogen in our tests, none with a Hubbard U, it put 14 formation energies 0.1 eV per atom below their measured enthalpies, and made volumes 5% too small, on average. Its competing phases and elements may have used any of our builds. Put on one zero, their energies agreed within 0.13 meV per atom in nine of ten, but about one magnetic run in fifty ended in another state."}, "notes": ["The hull is built from a list of measured and predicted phases of these elements, in the same method. Most of those were relaxed by a learned potential and then loosely by DFT, which in a few left the potential's cell as it was.", "In our tests the cohesive energies of 22 transition metals missed by 0.4 eV per atom on average, and a compound carries its elements' errors in proportion.", "The formation energy leaves out zero-point energy, which matters with so much hydrogen.", "An organic compound can lie far above the hull and still keep, since its bonds change only over high barriers.", "The groups are judged by their atoms' distances, and leave out bonds to metals.", "A label such as C1 counts that element's sites, in the structure's order.", "The formation energy is relative to fcc Cu, graphite, N₂ molecules, H₂ molecules and Cl₂ molecules.", "Our list of phases has no other structure of this formula, so none was compared.", "r²SCAN binds monovalent Cu in halides too weakly against divalent Cu and the metal, by 0.3 to 0.5 eV for each Cu atom in our tests against measurement. So it makes the real CuCl, CuBr and CuI unstable, and halides with less Cu too stable.", "r²SCAN+rVV10 puts Cu's and Ag's filled d levels too high, so such a compound's gap is typically 0.6 to 1.1 eV too narrow, and can close."], "caution": "Some of these results are doubtful; see the notes after them.", "values": {"formation_energy_eV_per_atom": -0.008, "energy_above_hull_meV_per_atom": 221, "cohesive_energy_eV_per_atom": 5.41, "band_gap_eV": 0.46, "gap_is_direct": false, "least_direct_gap_eV": 0.79, "density_g_per_cm3": 1.96, "volume_Å3_per_atom": 10.04, "magnetic_order": "none", "covalent_groups_of_non_metals_per_formula_unit": {"C14H8N4": 1}, "dimensions_of_bonding": 1, "is_polar": false, "nearest_neighbours_Å": {"C–H": 1.08, "C–N": 1.32, "C–C": 1.38, "Cu–N": 2.02, "Cu–Cl": 2.28}, "neighbours": {"Cu": "2 N at 2.02 Å (82° apart) and 2 Cl at 2.28 Å [CuN₂Cl₂, with angles of 82, 106 and 129°]", "C1 and C2": "1 N at 1.35 Å and 2 C at 1.41 to 1.45 Å", "C3 and C5": "1 H at 1.08 to 1.09 Å, 1 N at 1.32 to 1.33 Å and 1 C at 1.39 to 1.40 Å (N–C–C 122 to 123°)", "C4": "3 C (1 at 1.40, 1 at 1.41 and 1 at 1.45 Å)", "C6 and C7": "1 H at 1.08 Å and 2 C at 1.38 to 1.40 Å (C–C–C 119°)", "N1": "2 C at 1.33 and 1.35 Å (118° apart) and 1 Cu at 2.02 Å", "N2": "2 C at 1.32 and 1.35 Å (117° apart)", "H1, H2, H3 and H4": "1 C at 1.08 to 1.09 Å", "Cl": "2 Cu at 2.28 Å (106° apart)"}, "shortest_distances_of_other_pairs_Å": {"Cu–Cu": 3.65}, "lowest_mixture_of_other_formulas": [{"formula": "C", "share_of_atoms": 0.455}, {"formula": "C3H6N6", "space_group": "P2_1/c", "share_of_atoms": 0.223, "formation_energy_eV_per_atom": -0.23}, {"formula": "NH4Cl", "space_group": "P-43m", "share_of_atoms": 0.214, "formation_energy_eV_per_atom": -0.706, "structure_is_from": "the Materials Project"}, {"formula": "NH3", "space_group": "P2_13", "share_of_atoms": 0.071, "formation_energy_eV_per_atom": -0.365, "structure_is_from": "the Materials Project"}, {"formula": "Cu", "share_of_atoms": 0.036}], "energy_above_that_mixture_meV_per_atom": 221}, "structure": {"cell": {"a": 3.651, "b": 12.042, "c": 12.804, "beta": 93.16}, "sites": [["Cu", "2e", 0, 0.0066, 0.25], ["C", "4g", 0.0661, 0.2337, 0.198], ["C", "4g", 0.0776, 0.4379, 0.2006], ["C", "4g", 0.0795, 0.3737, 0.7015], ["C", "4g", 0.1484, 0.334, 0.1483], ["C", "4g", 0.2344, 0.131, 0.0571], ["C", "4g", 0.2889, 0.329, 0.0488], ["C", "4g", 0.3324, 0.2261, 0.0034], ["N", "4g", 0.1029, 0.1333, 0.1521], ["N", "4g", 0.1574, 0.4665, 0.6525], ["H", "4g", 0.1426, 0.2954, 0.6646], ["H", "4g", 0.2601, 0.0496, 0.022], ["H", "4g", 0.3571, 0.4049, 0.0088], ["H", "4g", 0.4339, 0.2167, 0.9259], ["Cl", "2f", 0.5, 0.8934, 0.25]], "relaxed_in": "r²SCAN+rVV10", "before_relaxation": {"source": "a measured one from the Crystallography Open Database", "space_group": "P2/c", "cell": {"a": 3.735, "b": 12.099, "c": 13.129, "beta": 91.33}, "sites": [["Cu", "2e", 0, 0.0003, 0.25], ["C", "4g", 0.0666, 0.2332, 0.1981], ["C", "4g", 0.0737, 0.4367, 0.2015], ["C", "4g", 0.0758, 0.377, 0.7022], ["C", "4g", 0.1445, 0.3327, 0.1497], ["C", "4g", 0.2365, 0.1325, 0.0598], ["C", "4g", 0.2795, 0.328, 0.0512], ["C", "4g", 0.3249, 0.2265, 0.0066], ["N", "4g", 0.1094, 0.1334, 0.1536], ["N", "4g", 0.1522, 0.4679, 0.6532], ["H", "4g", 0.1251, 0.3095, 0.6717], ["H", "4g", 0.2676, 0.0644, 0.0282], ["H", "4g", 0.3372, 0.3924, 0.0166], ["H", "4g", 0.4142, 0.2212, 0.9412], ["Cl", "2f", 0.5, 0.8892, 0.25]]}}, "measured": ["Measured at 292 K: a = 3.735 Å, b = 12.099 Å, c = 13.129 Å and β = 91.33° (Acta Crystallographica E, 2006; COD 2209196). The relaxed volume is 5.2% smaller. In the measured cell, the relaxed fractional coordinates put every atom but H within 0.08 Å of its measured place, and every H within 0.23 Å. A measured place of H is often rough, above all where it was found with X-rays, which hardly see H and put it too near the atom that it is bonded to."], "notes_on_the_results": {"notes": ["DFT reaches this structure both by itself and after a learned potential has taken the relaxation's first steps. No distortion of lower symmetry was looked for, except any that an order of spins or orbitals brings, so the crystal may be unstable against one.", "With a gap as narrow as this crystal's, r²SCAN+rVV10 can put the wrong valley lowest, as it does in Ge.", "Its volume ends 5% smaller than in the measured structure from which it began. The calculation leaves out thermal and zero-point expansion.", "Through its 2 N and 2 Cl, Cu shares corners with 2 Cu (Cu–Cl–Cu 106°). That count leaves out C.", "The strongest bonds, judged by their lengths, form chains, and the shortest contact between those is H–H at 2.20 Å. Between atoms other than H it is C–N at 3.40 Å.", "No moments survive from a start with parallel spins.", "The band gap is indirect, from Γ to a point near k = (0.5, 0.19, 0.05). The least direct gap lies at Γ. Here k is in the reciprocal axes of the conventional cell."]}, "run_times": {"relaxation_and_ground_state": ["The learned potential PET-MAD, first guess at the structure, which DFT may not use (56 atoms): 30 s on 4 vCPUs (AMD EPYC).", "r²SCAN+rVV10 single point, 4 runs (56 atoms): from 16 s (20 k-points, spin-polarised) to 23 s (80 k-points) on 16 vCPUs (AMD EPYC), summing to 80 s.", "r²SCAN+rVV10 relaxation, 5 runs (56 atoms): from 15 s (32 k-points, 2 steps) to 54 s (32 k-points, 14 steps) on 16 vCPUs (AMD EPYC), summing to 2.2 min.", "r²SCAN+rVV10 single point with band energies, 3 runs (56 atoms, 40 k-points): from 15 s (bands at 15 k-points) to 35 s (bands at 105 k-points) on 16 vCPUs (AMD EPYC), summing to 67 s.", "Together these used 77 vCPU-minutes."]}}